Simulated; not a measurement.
{"reaction": "[Ta(C₂O₄)(OH)₃(H₂O)] + C₂H₂O₄ ⇌ [TaO(C₂HO₄)(C₂O₄)(H₂O)₂] + H₂O", "what": "Exchange of hydroxide, oxide or water for C₂H₂O₄, to give Ta(V) with 2 × oxalate, at a net charge of 0", "ligand": {"name": "oxalate", "as_a_neutral_molecule": "C₂H₂O₄", "SMILES_without_its_movable_protons,_and_with_its_donors_numbered": "[O-:1]C(=[O:2])C([O-:3])=[O:4]"}, "about": "An equilibrium in water at 25 °C and infinite dilution, of the sort that decides what wet etches, cleans and polishes dissolve and keep in solution. A complex here has one central atom, and is given in its lowest form found, with whatever number of bound waters that has. Ions and ligands are crossed to fill series, so many of these species would really precipitate, polymerise or react further, or form too slowly to be seen, and none of that is considered.", "series": ["Exchange of hydroxide, oxide or water for C₂H₂O₄, to give M(V) with 2 × oxalate, at a net charge of 0", "Exchange of hydroxide, oxide or water for L, with a charge of 0, to give Ta(V) with 2 × L, at a net charge of 0", "Exchange of hydroxide, oxide or water for C₂H₂O₄, to give Ta(V) with n × oxalate, at a net charge of 0", "Exchange of hydroxide, oxide or water for C₂H₂O₄, to give Ta(V) with 2 × oxalate, at a net charge of q"], "method": {"solvent": "There are two models of the water, both inside a continuum. The fuller one gives each solute 12 explicit outer waters, beyond any that are bound to its centre. The other has no outer waters. The continuum has no hydrogen bonds, and hydrates small or highly charged ions too weakly, so without outer waters a reaction that neutralises charge is often too favourable by many powers of ten.", "structures": "The learned potential OrbMol-v2, with a cheap continuum and corrections from DFT, searched the number of bound waters, the donors, the protons' places, the shape and the conformation. The lowest forms were then relaxed in B3LYP-D4 by PySCF, in C-PCM water with SMD's radii, with def2-SVP on H to F, def2-TZVP on heavier atoms (less the main groups' f functions), and diffuse functions on N, chalcogens and halogens. They were ranked by their free energy in ωB97M-V, the main method, less 8 kJ/mol for each bound water, which is our estimate of its gain from outer waters. The lowest was given outer waters, as were any close second and any likely form with one or two more bound waters, which may last only among outer ones. The lowest of those was then taken, by that method and the potential's vibrations, or by DFT's own where those were in doubt. It's used in every method. The model with no outer waters uses the form from which that cluster was begun, which needn't be its own lowest. Except under its clusters, a species is described below as it is with no outer waters.", "outer_waters": "The learned potential searched about 250 arrangements of the outer waters on that form, and B3LYP-D4 relaxed the whole of the likeliest cluster in which the solute keeps its protons and ligands. Its vibrations are from one-sided differences of DFT's forces, less the potential's estimate of their anharmonic error. A solute X has the chemical potential of X(H₂O)₁₂, less that of (H₂O)₁₂ at a twelfth of the liquid's concentration. One minimum so stands for the liquid's many arrangements. Bound waters may come off as it relaxes, which leaves more than 12 outer ones, and those further ones are subtracted at water's own chemical potential. The solute's conformation isn't searched again among the waters, so it may keep an inner hydrogen bond that they would really open. A free ligand, or an ion with only water's ligands, usually has the mean of two or three independent searches. Any CCSD(T) value with outer waters is ωB97M-V's, plus what CCSD(T) changes in the reaction without them, in which each proton is for this counted as H₃O⁺ less H₂O. There is none if a species has another form among the waters.", "free_energies": "All methods share the terms for nuclear motion: a rigid rotor with B3LYP-D4's unscaled harmonic vibrations, from differences of its forces, with Grimme's free-rotor entropy for modes under about 100 cm⁻¹. Small imaginary wavenumbers, which waters' nearly free turns often give, count as real. The terms include the spin's multiplicity and the symmetry number, which for a complex and its clusters is that of its donors on the nearest ideal polyhedron, halved if it's chiral and its ligand isn't. A linear complex has the whole molecule's, if that is larger. Other forms, conformers and orbital degeneracy aren't counted. Solutes are at 1 mol/L, and water is the pure liquid.", "stand_ins": "So it searched again, with a closed-shell element standing in for the centre, for the outer waters of [Ta(C₂O₄)(OH)₃(H₂O)], and for the outer waters of [TaO(C₂HO₄)(C₂O₄)(H₂O)₂]. DFT relaxed both results with the real element, and the second was taken if it was clearly lower or a new form.", "energies": "Final energies are single points by PySCF, in the def2-TZVPD basis with density fitting, in SMD's continuum of water at 25 °C, with SMD18's radii for Br and I and at least 2 Å for each metal. Elements past Kr have def2's scalar-relativistic core potentials, and there is no other relativity, no spin–orbit coupling and no counterpoise correction. The second continuum is C-PCM, with 1.2 times the van der Waals radii (1.32 Å for H, and at least 2.4 Å for metals) and no surface tensions. The values in a vacuum are on the same structures. There most ions with two or more negative charges don't bind their last electrons, which only the basis holds in. CCSD(T) is a composite estimate of its basis limit in a vacuum, with ωB97M-V's solvation energy added: Hartree–Fock in quadruple zeta, MP2's correlation extrapolated from triple and quadruple zeta (both by PySCF), and Psi4's DLPNO-CCSD(T) less its local MP2 in triple zeta, with its normal cut-offs, but for a tight one on pairs and looser ones on triples. The bases are jun-cc-pV(n+d)Z for H, B to F and Al to Cl, cc-pwCVnZ for the d block, and aug-cc-pwCVnZ less its highest diffuse shell for the heavier p block, with core potentials from Cu on. The d block's outer cores and the heavier p block's d shells are correlated, and other cores are frozen. On 14 small reactions of ours, the local approximation was 0.014 eV (0.6% of their mean size) from canonical CCSD(T) on average, and at most 0.04 eV (3%), and bound every complex a little too weakly. The local approximation can err more for a metal's oxo ions than for other species. On seven such reactions it was within 0.04 eV of canonical CCSD(T) for four, and off by 1.0, 2.2 and 2.3 powers of ten for the rest, the last being for HMnO₄'s pKa with no outer waters, which it puts at −2.0 against the canonical −4.3 (about 50% off).", "water": "With outer waters, a water molecule's chemical potential is the step from (H₂O)₁₂ to (H₂O)₁₃, by the means of about 16 searches of each. Without them, it's that of one molecule in the continuum, at 55.34 mol/L.", "properties": "Charges, spins and Wiberg's bond orders are of ωB97M-V's orbitals in SMD, in intrinsic atomic orbitals that are built on the free atoms' Hartree–Fock orbitals. The frontier levels are that calculation's too, where the lowest empty one is often a diffuse state, and the dipole is about the centre of mass.", "tests": "Of 464 species that were searched again with twice the starts, 13 came out over 14 kJ/mol lower with outer waters, which is 2.5 powers of ten in a constant, and 13 as much higher. The largest fall was 25 kJ/mol. Of 925 searches of outer waters on ions that had several, 1 ended over 25 kJ/mol above their middle one, or the lower of two. Such a stray is left out, but wouldn't be noticed in a complex with a ligand, which nearly always has only one. In 189 reactions with no outer waters, ωB97M-V/def2-QZVPPD was 2.9 kJ/mol from the main method on average (4.2% of their free energies' mean size). In 189 reactions with no outer waters, ωB97M-V by Psi4 was 0.9 kJ/mol from the main method on average (1.3% of their free energies' mean size).", "runs": "The runs below include those on rival forms, whose warnings needn't apply to the forms that are used."}, "results": [{"model": "with 12 outer waters", "equation": "[Ta(C₂O₄)(OH)₃(H₂O)] + C₂H₂O₄ ⇌ [TaO(C₂HO₄)(C₂O₄)(H₂O)₂] + H₂O", "known_error": "We found too few measured constants of this sort to check it. As a rough guide, this is the check of our binding constants. Against 553 binding constants that were measured, or follow from measured constants, ωB97M-V's values with 12 outer waters were 2.5 powers of ten off on average (50% of their mean size), with a mean error of +1.8.", "scatter": "Independent searches of one solute's outer waters scatter by about 6 kJ/mol, which here is a standard deviation of about 1.5 in the value.", "log₁₀ K of exchange": {"ωB97M-V": 4.3, "PBE0-D3(BJ)": 2.7, "r²SCAN-D4": 2.9}}, {"model": "with no outer waters", "equation": "[Ta(C₂O₄)(OH)₃(H₂O)] + C₂H₂O₄ ⇌ [TaO(C₂HO₄)(C₂O₄)(H₂O)₂] + H₂O", "known_error": "We found too few measured constants of this sort to check it. As a rough guide, this is the check of our binding constants. Against 553 binding constants that were measured, or follow from measured constants, ωB97M-V's values with no outer waters were 9.3 powers of ten off on average (185% of their mean size), with a mean error of +9.3.", "log₁₀ K of exchange": {"ωB97M-V": -3.0, "PBE0-D3(BJ)": -3.8, "r²SCAN-D4": -3.6, "LC-ωPBE-D3(BJ)": -3.6}, "in_another_continuum": {"ωB97M-V in C-PCM": -5.3}}], "free_energy's_parts_kJ_per_mol": {"ωB97M-V energy in a vacuum": 80.8, "ωB97M-V SMD solvation": -97.9, "B3LYP-D4 nuclear motion, with spin and symmetry": 34.3, "total with no outer waters": 17.1, "ωB97M-V change to the model with outer waters": -41.6, "total with 12 outer waters": -24.5}, "species": [{"species": "[Ta(C₂O₄)(OH)₃(H₂O)]", "spin": "singlet", "coordination_number": 6, "shape": "distorted octahedral", "opposite_each_other": ["H₂O and OH", "OH and carboxyl O of C₂O₄", "OH and carboxyl O of C₂O₄"], "bonds_to_the_centre": [{"donor": "carboxyl O of C₂O₄", "B3LYP-D4_lengths_Å": [2.08, 2.091], "ωB97M-V_bond_orders": [0.54, 0.52]}, {"donor": "OH", "B3LYP-D4_lengths_Å": [1.894, 1.899, 1.9], "ωB97M-V_bond_orders": [1.02, 1.0, 1.01]}, {"donor": "H₂O", "B3LYP-D4_lengths_Å": [2.284], "ωB97M-V_bond_orders": [0.29]}], "ωB97M-V_charges_e": {"Ta": 2.02, "C₂O₄": -1.25, "H₂O": 0.19, "OH, on average": -0.32}, "most_positive_proton": {"on": "O", "ωB97M-V_charge_e": 0.446, "B3LYP-D4_bond_length_Å": 0.972}, "ωB97M-V_levels_eV": {"highest filled": -10.377, "lowest empty": 0.322}, "ωB97M-V_dipole_D": 14.48, "ωB97M-V_SMD_solvation_energy_kJ_per_mol": -177.8, "CCSD_T1_diagnostic": 0.0187, "B3LYP-D4_zero_point_energy_kJ_per_mol": 231.6, "symmetry_number": 1, "searched": {"relaxations by the learned potential": 660, "constitutions ranked by DFT": 84, "forms that DFT began to relax": 14}, "forms_compared_with_outer_waters": {"about": "Each is from its own search, and as DFT left it. Their free energies are by ωB97M-V and the learned potential's vibrations, and are unsure by about 10 kJ/mol. ", "forms": [{"form": "[Ta(C₂O₄)(OH)₃(H₂O)]", "spin": "singlet", "shape": "octahedral", "donors": {"carboxyl O of C₂O₄": 2, "H₂O": 1, "OH": 3}, "free_energy_kJ_per_mol": 0}, {"form": "[Ta(C₂O₄)(OH)₃(H₂O)₂]", "spin": "singlet", "shape": "pentagonal bipyramidal", "donors": {"carboxyl O of C₂O₄": 2, "H₂O": 2, "OH": 3}, "free_energy_kJ_per_mol": 7}]}, "its_clusters_with_outer_waters": [{"hydrogen_bonds_given_to_the_outer_waters": 4, "hydrogen_bonds_taken_from_them": 6, "ωB97M-V_charge_on_them_e": 0.17, "B3LYP-D4_bonds_to_the_centre_Å": {"carboxyl O of C₂O₄": [2.097, 2.109], "OH": [1.848, 1.903, 1.948], "H₂O": [2.272]}, "ωB97M-V_chemical_potential_less_that_with_no_outer_waters_kJ_per_mol": -2.1}]}, {"species": "C₂H₂O₄", "spin": "singlet", "the_ligands'_movable_protons_are_on": {"carboxyl O": 2}, "most_positive_proton": {"on": "O", "ωB97M-V_charge_e": 0.444, "B3LYP-D4_bond_length_Å": 0.978}, "ωB97M-V_most_negative_donor's_charge_e": -0.55, "ωB97M-V_levels_eV": {"highest filled": -10.83, "lowest empty": 0.26}, "ωB97M-V_dipole_D": 4.28, "ωB97M-V_SMD_solvation_energy_kJ_per_mol": -45.9, "CCSD_T1_diagnostic": 0.0162, "B3LYP-D4_zero_point_energy_kJ_per_mol": 126.8, "symmetry_number": 1, "searched": {"relaxations by the learned potential": 176, "constitutions ranked by DFT": 1, "forms that DFT began to relax": 4}, "its_clusters_with_outer_waters": [{"hydrogen_bonds_given_to_the_outer_waters": 2, "hydrogen_bonds_taken_from_them": 3, "ωB97M-V_charge_on_them_e": 0.19, "ωB97M-V_chemical_potential_less_that_with_no_outer_waters_kJ_per_mol": -1.9}, {"hydrogen_bonds_given_to_the_outer_waters": 2, "hydrogen_bonds_taken_from_them": 2, "ωB97M-V_charge_on_them_e": 0.16, "ωB97M-V_chemical_potential_less_that_with_no_outer_waters_kJ_per_mol": -6.9}, {"hydrogen_bonds_given_to_the_outer_waters": 2, "hydrogen_bonds_taken_from_them": 4, "ωB97M-V_charge_on_them_e": 0.23, "ωB97M-V_chemical_potential_less_that_with_no_outer_waters_kJ_per_mol": -8.8}]}, {"species": "[TaO(C₂HO₄)(C₂O₄)(H₂O)₂]", "spin": "singlet", "coordination_number": 7, "shape": "pentagonal bipyramidal", "opposite_each_other": ["H₂O and O"], "bonds_to_the_centre": [{"donor": "carboxyl O of C₂O₄", "B3LYP-D4_lengths_Å": [2.077, 2.095], "ωB97M-V_bond_orders": [0.56, 0.54]}, {"donor": "carboxyl O of C₂HO₄", "B3LYP-D4_lengths_Å": [2.117, 2.252], "ωB97M-V_bond_orders": [0.49, 0.35]}, {"donor": "O", "B3LYP-D4_lengths_Å": [1.743], "ωB97M-V_bond_orders": [1.85]}, {"donor": "H₂O", "B3LYP-D4_lengths_Å": [2.19, 2.325], "ωB97M-V_bond_orders": [0.39, 0.24]}], "ωB97M-V_charges_e": {"Ta": 1.93, "C₂HO₄": -0.42, "C₂O₄": -1.23, "H₂O, on average": 0.2, "O": -0.69}, "the_ligands'_movable_protons_are_on": {"carboxyl O": 1}, "most_positive_proton": {"on": "O", "ωB97M-V_charge_e": 0.457, "B3LYP-D4_bond_length_Å": 0.981}, "ωB97M-V_levels_eV": {"highest filled": -10.386, "lowest empty": -0.176}, "ωB97M-V_dipole_D": 25.42, "ωB97M-V_SMD_solvation_energy_kJ_per_mol": -290.9, "CCSD_T1_diagnostic": 0.0193, "B3LYP-D4_zero_point_energy_kJ_per_mol": 309.7, "symmetry_number": 0.5, "searched": {"relaxations by the learned potential": 308, "constitutions ranked by DFT": 32, "forms that DFT began to relax": 9}, "other_forms": [{"form": "[Ta(C₂O₄)₂(OH)(H₂O)₂]", "spin": "singlet", "shape": "pentagonal bipyramidal", "donors": {"carboxyl O of C₂O₄": 4, "H₂O": 2, "OH": 1}, "free_energy_above_it_with_no_outer_waters_kJ_per_mol": {"ωB97M-V": -5.8, "PBE0-D3(BJ)": -7.4, "r²SCAN-D4": -9.7, "LC-ωPBE-D3(BJ)": -7.7}}, {"form": "[Ta(C₂O₄)₂(OH)(H₂O)]", "spin": "singlet", "shape": "octahedral", "donors": {"carboxyl O of C₂O₄": 4, "H₂O": 1, "OH": 1}, "free_energy_above_it_with_no_outer_waters_kJ_per_mol": {"ωB97M-V": 1.6, "PBE0-D3(BJ)": -6.8, "r²SCAN-D4": -3.2, "LC-ωPBE-D3(BJ)": -3.5}}], "B3LYP-D4_harmonic_wavenumbers_cm⁻¹": "35 46 71 80 96 98 130 144 151 170 198 214 216 226 248 253 262 285 290 305 326 343 352 354 410 434 484 537 539 576 589 604 632 683 732 791 846 848 893 912 937 1208 1255 1311 1378 1511 1545 1571 1699 1736 1760 1770 3636 3712 3740 3793 3817", "B3LYP-D4_atoms_Å": "Ta 0.000 0.000 0.000; O 0.271 -0.428 2.195; C 1.285 0.015 2.745; O 1.605 -0.173 3.977; C 2.236 0.857 1.874; O 1.773 0.940 0.673; O 3.259 1.343 2.314; O 0.708 1.125 -1.597; C -0.008 1.343 -2.662; O 0.344 1.977 -3.639; C -1.410 0.689 -2.546; O -1.546 0.067 -1.413; O -2.251 0.772 -3.422; O -1.831 -0.821 0.879; O 0.695 -1.542 -0.422; O -0.923 1.967 0.827; H -1.752 1.936 1.333; H -1.971 -0.791 1.842; H 0.947 -0.725 4.452; H -2.668 -0.590 0.438; H -0.346 2.604 1.281", "forms_compared_with_outer_waters": {"about": "Each is from its own search, and as DFT left it. Their free energies are by ωB97M-V and the learned potential's vibrations, and are unsure by about 10 kJ/mol. ", "forms": [{"form": "[TaO(C₂HO₄)(C₂O₄)(H₂O)₂]", "spin": "singlet", "shape": "pentagonal bipyramidal", "donors": {"carboxyl O of C₂HO₄": 2, "carboxyl O of C₂O₄": 2, "H₂O": 2, "O": 1}, "the_ligands'_movable_protons_are_on": {"carboxyl O": 1}, "free_energy_kJ_per_mol": 0}, {"form": "[Ta(C₂O₄)₂(OH)(H₂O)₂]", "spin": "singlet", "shape": "capped octahedral", "donors": {"carboxyl O of C₂O₄": 4, "H₂O": 2, "OH": 1}, "free_energy_kJ_per_mol": 13}]}, "its_clusters_with_outer_waters": [{"hydrogen_bonds_given_to_the_outer_waters": 5, "hydrogen_bonds_taken_from_them": 6, "ωB97M-V_charge_on_them_e": 0.26, "B3LYP-D4_bonds_to_the_centre_Å": {"carboxyl O of C₂O₄": [2.094, 2.105], "carboxyl O of C₂HO₄": [2.131, 2.173], "O": [1.767], "H₂O": [2.165, 2.268]}, "ωB97M-V_chemical_potential_less_that_with_no_outer_waters_kJ_per_mol": -58.5}], "the_first_cluster's_B3LYP-D4_atoms_Å": "Ta 0.000 0.000 0.000; O -0.037 -0.687 2.061; C 1.000 -0.673 2.756; O 1.056 -1.065 3.960; C 2.247 -0.131 2.038; O 1.947 0.224 0.836; O 3.343 -0.066 2.572; O 1.155 1.057 -1.407; C 0.612 1.689 -2.395; O 1.205 2.318 -3.260; C -0.929 1.565 -2.371; O -1.331 0.834 -1.385; O -1.654 2.108 -3.193; O -2.019 -0.517 0.584; O 0.291 -1.602 -0.687; O -0.351 1.983 1.043; H -1.309 2.104 1.293; H -2.137 -1.269 1.240; H 0.075 -1.341 4.301; H -2.716 -0.636 -0.140; H 0.146 2.113 1.902; O -1.855 -2.587 -2.334; H -2.592 -2.017 -2.036; H -1.096 -2.285 -1.797; O -4.578 3.076 0.036; H -4.503 2.576 -0.811; H -5.520 3.043 0.264; O -0.205 -3.766 1.029; H -0.408 -4.555 0.504; H 0.004 -3.066 0.369; O -2.252 -2.555 2.278; H -1.547 -3.121 1.856; H -3.074 -3.066 2.234; O -1.295 -1.562 4.596; H -1.468 -2.126 5.367; H -1.713 -2.004 3.805; O -3.851 -0.862 -1.252; H -4.683 -1.226 -0.914; H -4.077 0.008 -1.670; O -1.728 1.318 4.383; H -2.247 1.499 3.573; H -1.694 0.345 4.462; O -4.258 1.619 -2.310; H -4.925 1.755 -3.001; H -3.390 1.839 -2.724; O 0.719 2.125 3.470; H -0.133 1.876 3.913; H 0.957 2.995 3.823; O -2.914 1.858 1.822; H -2.843 0.956 1.452; H -3.558 2.324 1.230; O 3.910 -0.167 5.350; H 3.651 -0.181 4.406; H 3.097 -0.400 5.823; O 4.023 2.343 -3.027; H 4.344 2.857 -3.783; H 3.046 2.345 -3.123"}], "run_times": ["a search by a learned potential (OrbMol-v2, with a cheap continuum), with single points by B3LYP-D4 in C-PCM water in PySCF (22 atoms): 418 s on 16 vCPUs (AMD EPYC).", "relaxation of the likeliest forms by B3LYP-D4 in C-PCM water, in PySCF, 3 runs (19 atoms): 210 to 682 s each on 8 vCPUs (AMD EPYC).", "a search by a learned potential (OrbMol-v2, with a cheap continuum), with single points and forces by B3LYP-D4 in C-PCM water in PySCF, 3 runs (22 to 27 atoms): 404 to 1,028 s each on 16 vCPUs (AMD EPYC).", "a search by a learned potential (OrbMol-v2, with a cheap continuum), with single points by B3LYP-D4 in C-PCM water in PySCF, 2 runs (3 to 8 atoms): 18 to 63 s each on 8 vCPUs (AMD EPYC).", "relaxation of the likeliest forms by B3LYP-D4 in C-PCM water, in PySCF, 2 runs (3 to 8 atoms): 17 to 76 s each on 4 vCPUs (AMD EPYC).", "vibrations by B3LYP-D4 in C-PCM water, in PySCF, 2 runs (3 to 8 atoms): 5 to 92 s each on 4 vCPUs (AMD EPYC).", "def2-TZVPD single points in PySCF, in four functionals in SMD water, and in ωB97M-V also in C-PCM and a vacuum, 14 runs (3 to 19 atoms): 11 to 1,229 s each on 4 vCPUs (AMD EPYC).", "vibrations by B3LYP-D4 in C-PCM water, in PySCF, 4 runs (16 to 21 atoms): 301 to 895 s each on 16 vCPUs (AMD EPYC, Intel Xeon).", "a search for forms with more bound waters by a learned potential (OrbMol-v2, with a cheap continuum), with single points by B3LYP-D4 in C-PCM water in PySCF (19 atoms): 56 s on 8 vCPUs (AMD EPYC).", "a search of outer waters by a learned potential (OrbMol-v2, with a cheap continuum), 7 runs (44 to 57 atoms): 692 to 1,326 s each on 32 vCPUs (AMD EPYC, Intel Xeon).", "relaxation with outer waters by B3LYP-D4 in C-PCM water, in PySCF, 7 runs (44 to 55 atoms): 292 to 1,893 s each on 16 vCPUs (AMD EPYC, Intel Xeon).", "a search of outer waters by a learned potential (OrbMol-v2, with a cheap continuum), with a closed-shell stand-in for the centre, 4 runs (52 to 57 atoms): 1,282 to 1,926 s each on 32 vCPUs (AMD EPYC).", "def2-TZVPD single points in PySCF, in three functionals in SMD water, 4 runs (52 to 57 atoms): 873 to 2,149 s each on 32 vCPUs (AMD EPYC, Intel Xeon).", "vibrations with outer waters by B3LYP-D4 in C-PCM water, in PySCF, 8 runs (44 to 57 atoms): 1,257 to 3,953 s each on 32 vCPUs (AMD EPYC, Intel Xeon).", "def2-TZVPD single points in PySCF, in three functionals in SMD water, 3 runs (44 atoms): 649 to 722 s each on 16 vCPUs (AMD EPYC, Intel Xeon).", "relaxation of the likeliest forms by B3LYP-D4 in C-PCM water, in PySCF (24 atoms): 969 s on 16 vCPUs (AMD EPYC).", "def2-TZVPD single points in PySCF, in four functionals in SMD water, and in ωB97M-V also in C-PCM and a vacuum, 3 runs (21 to 24 atoms): 1,133 to 1,227 s each on 8 vCPUs (AMD EPYC, Intel Xeon).", "relaxation with outer waters by B3LYP-D4 in C-PCM water, in PySCF, 4 runs (57 atoms): 1,568 to 1,857 s each on 32 vCPUs (AMD EPYC, Intel Xeon)."]}